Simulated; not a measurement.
{"formula": "C12H12N2O2S2Zn", "space_group": "Fdd2", "property": "refractive index and optical absorption", "method": {"name": "r²SCAN+rVV10 by independent particles, moved to HSE06's gap, without excitons, local fields, phonons or spin–orbit coupling", "program": "dft", "known_error": "In our tests on three crystals of molecules or rare-gas atoms the refractive index was 6 to 9% too high, partly because their relaxed cells are denser than the measured ones."}, "notes": ["Local fields, which are strong in a molecule or a molecular ion, would lower the index most along its bonds, and can halve the birefringence, though they hardly changed a carbonate's.", "The onsets rest on HSE06's gap, which is too narrow in such crystals, and leave out excitons, which lower a real edge and so take back much of that error, or reverse it. In our two tests, that gap lay 0.3 and 0.4 eV above the measured edge of absorption.", "The remaining notes are on the crystal's structure and ground state.", "In a crystal of molecules, the gap in r²SCAN+rVV10 was typically 35 to 45% narrower than by G₀W₀ in our tests."], "structure": {"cell": {"a": 7.977, "b": 25.553, "c": 12.25}, "sites": [["N", "16b", 0.0045, 0.1673, 0], ["H", "16b", 0.0022, 0.4598, 0.047], ["H", "16b", 0.0209, 0.1362, 0.5155], ["H", "16b", 0.0152, 0.0715, 0.316], ["H", "16b", 0.0698, 0.3273, 0.6633], ["H", "16b", 0.0735, 0.2423, 0.9542], ["H", "16b", 0.0885, 0.2688, 0.5857], ["Zn", "8a", 0, 0, 0.9875], ["C", "16b", 0.0156, 0.1145, 0.9882], ["C", "16b", 0.0524, 0.3791, 0.0828], ["C", "16b", 0.067, 0.4326, 0.0998], ["C", "16b", 0.087, 0.2013, 0.9339], ["C", "16b", 0.1052, 0.311, 0.5844], ["C", "16b", 0.1182, 0.0934, 0.902], ["O", "16b", 0.1153, 0.2933, 0.139], ["S", "16b", 0.0926, 0.4264, 0.5755]], "relaxed_in": "r²SCAN+rVV10", "starting_structure": "a measured one from the Crystallography Open Database"}, "values": {"refractive_index_at_long_wavelengths": 1.93, "electronic_permittivity": 3.73, "refractive_index_at_589_nm": 2.04, "refractive_index_at_589_nm_by_polarisation": {"along a": 1.85, "along b": 2.27, "along c": 1.99}, "birefringence_at_long_wavelengths": 0.344, "birefringence_at_589_nm": 0.425, "abbe_number": 8.8, "onset_of_direct_absorption_at_1_per_μm_eV": 3.09, "onset_above_band_gap_eV": 0.0, "onset_of_direct_absorption_at_10_per_μm_eV": 3.17, "direct_absorption_at_589_nm_per_μm": 0, "efficiency_of_an_ideal_solar_cell_0.5_μm_thick_by_direct_absorption_percent": 3.6}, "ground_state": {"method": "r²SCAN+rVV10", "program": "dft", "energy_above_hull_meV_per_atom": 209, "magnetic_order": "none"}, "notes_on_the_results": {"notes": ["Every transition is moved up by 0.70 eV, which makes the least direct gap 3.08 eV, as in HSE06. That is also its band gap.", "The transition across r²SCAN+rVV10's least direct gap, at Γ, is weak: its Kane energy 2|p|²/m is 0.04 eV, as a mean over polarisations (0.11 along a, 0.00 along b and 0.00 along c). The first transition at that point whose mean Kane energy is 1 eV or more lies 2.77 eV higher. But absorption is strong just above that gap, so the transition across the least direct gap doesn't describe the edge.", "Some polarisation reaches 1 per μm at 3.08 eV, and at 3.19 eV all of them do, a spread of 0.11 eV. By axis, it is first reached at 3.10 eV along a, 3.19 eV along b and 3.08 eV along c.", "Up to 10 eV, the mean ε₂, smoothed by 0.1 eV, has 5 peaks, of which the lowest in energy and the most prominent are 4.0 at 3.6 eV, 2.4 at 5.0 eV, 5.7 at 6.4 eV and 3.6 at 7.5 eV.", "Sunlight (AM1.5G) offers 1.4 mA/cm² above the band gap of 3.08 eV, of which a film 500 nm thick on a mirror, with no reflection at its front, absorbs 1.4. With only the radiative loss of a perfect absorber with that gap, a film's efficiency would be 3.6%."]}, "run_times": {"this_property": ["HSE06 single point with band energies (62 atoms, 15 k-points, bands at 4 k-points): 35 s on 16 vCPUs (AMD EPYC).", "r²SCAN+rVV10 single point with independent-particle optics (62 atoms, 32 k-points, 257 bands, k·p interpolation between the k-points): 76 s on 16 vCPUs (Intel Xeon).", "r²SCAN+rVV10 single point with independent-particle optics (62 atoms, 32 k-points, 1 k-point for the optics, 81 empty bands): 71 s on 16 vCPUs (Intel Xeon).", "Together these used 49 vCPU-minutes."]}}